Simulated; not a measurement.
{"formula": "NaGe2VO6", "space_group": "C2/c", "property": "altermagnetism and spin splitting", "method": {"name": "r²SCAN+U (U = 1 eV on V)", "program": "dft", "known_error": "Its classing of a given order agreed with a second analysis for all 137 antiferromagnets in our tests, so it is as sure as the calculated order and structure."}, "notes": ["The remaining notes are on the crystal's structure and ground state.", "In our tests on oxides, the gap in r²SCAN with a U missed measured ones by 0.5 eV on average, and was about as often too wide as too narrow.", "r²SCAN+U can choose the wrong magnetic order, or give one to a crystal that really has none."], "structure": {"cell": {"a": 9.982, "b": 8.795, "c": 5.477, "beta": 105.53}, "sites": [["Na", "4e", 0, 0.1911, 0.25], ["Ge", "8f", 0.2119, 0.0965, 0.7672], ["V", "4e", 0, 0.5914, 0.25], ["O", "8f", 0.1069, 0.4147, 0.1357], ["O", "8f", 0.1352, 0.2704, 0.6731], ["O", "8f", 0.1403, 0.0231, 1.004]], "relaxed_in": "r²SCAN+U (U = 1 eV on V)", "starting_structure": "a measured one from the Crystallography Open Database"}, "values": {"is_altermagnet": false, "largest_spin_moment_within_a_sphere_μB": 1.52}, "ground_state": {"method": "r²SCAN+U", "program": "dft", "energy_above_hull_meV_per_atom": 0, "magnetic_order": "antiferromagnetic"}, "notes_on_the_results": {"notes": ["In the calculated order, spins are opposed in all of the V–V pairs at 3.18 Å. The real crystal's pattern can be another.", "It isn't an altermagnet, since an inversion takes one spin's atoms to the other's, which makes the two spins' bands the same at every k-point. None of the orders that were searched is one."]}}